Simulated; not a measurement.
{"formula": "ErWO4Cl", "space_group": "C2/m", "property": "refractive index and optical absorption", "method": {"name": "r²SCAN by independent particles, moved to HSE06's gap, without excitons, local fields, phonons or spin–orbit coupling", "program": "our DFT code"}, "notes": ["If p, d or f levels of W form a band edge, spin–orbit coupling mixes them, which can brighten a weak or forbidden transition, though not one that parity forbids, and can shrink the spread between polarisations. The 4f electrons of Er are held in the core, so every transition from or to them is missing, and the real crystal can absorb light below these onsets.", "The onsets share the error of HSE06's gap. In our tests on 35 oxides of early transition metals to which it gave over 4 eV, HSE06's gap was always wider than the measured one, mostly an edge of absorption, by 1.0 eV on average.", "Coordinates of k are in the reciprocal axes of the conventional cell.", "The remaining notes are on the crystal's structure and ground state.", "Er is calculated as trivalent, with its 4f electrons held in the core, so their moment and levels are left out. Its PAW file is pslibrary's, regenerated with an added f projector that was set by agreement with VASP.", "The gap in r²SCAN is usually too narrow, but the 4f levels that are left out, above all Pr's and Tb's, can really lie inside a wide gap, and make the real one narrower still.", "The ground state's values with spin–orbit coupling are our DFT code's without it, plus the changes that VASP finds in r²SCAN, since our DFT code can't add it with our PAW files that hold 4f electrons in the core."], "caution": "Some of these results are doubtful; see the notes after them.", "values": {"refractive_index_at_long_wavelengths": 1.9, "electronic_permittivity": 3.6, "refractive_index_at_589_nm": 1.93, "refractive_index_at_589_nm_by_polarisation": {"along b": 1.87, "at 5° from c": 1.96, "nearly perpendicular to the bc plane": 1.97}, "birefringence_at_long_wavelengths": 0.096, "birefringence_at_589_nm": 0.104, "abbe_number": 36, "onset_of_direct_absorption_at_1_per_μm_eV": 5.12, "onset_above_band_gap_eV": 0.67, "onset_of_direct_absorption_at_10_per_μm_eV": 5.8, "direct_absorption_at_589_nm_per_μm": 0, "efficiency_of_an_ideal_solar_cell_0.5_μm_thick_by_direct_absorption_percent": 0.0}, "structure": {"cell": {"a": 10.194, "b": 7.182, "c": 6.809, "beta": 107.72}, "sites": [["Er", "4i", 0.2231, 0, 0.1133], ["W", "4i", 0.3632, 0, 0.733], ["O", "4i", 0.2971, 0, 0.463], ["O", "4i", 0.4549, 0, 0.1928], ["O", "8j", 0.2015, 0.3079, 0.156], ["Cl", "4i", 0.0095, 0, 0.7653]], "relaxed_in": "r²SCAN", "starting_structure": "a calculated one from the Materials Project"}, "ground_state": {"method": "r²SCAN", "program": "our DFT code", "energy_above_hull_meV_per_atom": 0, "magnetic_order_without_4f_moments": "none"}, "notes_on_the_results": {"notes": ["Every transition is moved up by 0.90 eV, which makes the least direct gap 4.84 eV, as in HSE06. The band gap in HSE06 is 4.45 eV, and without phonons nothing is absorbed between the two.", "The transition across r²SCAN's least direct gap, at a point near k = (0.09, 0, 0.12), is forbidden or nearly so: its Kane energy 2|p|²/m is under 0.01 eV. The first transition at that point whose mean Kane energy is 1 eV or more lies 1.58 eV higher.", "Some polarisation reaches 1 per μm at 5.05 eV, and at 5.22 eV all of them do, a spread of 0.17 eV. The first polarisation lies at 42° from a and the last at 8° from c, 74° apart.", "Up to 12 eV, the mean ε₂, smoothed, has peaks of 4.2 at 6.8 eV, 4.7 at 8.7 eV and 4.8 at 10.7 eV.", "Spin–orbit coupling, which is left out, narrows the least direct gap by an estimated 0.06 eV, and may move the onsets by as much."], "on_the_method": {"known_error": "We have no test with 4f electrons held in the core, and in our tests on 54 other crystals with direct gaps over 1.2 eV, it missed the refractive index measured below the gap by 3% on average."}}, "run_times": {"this_property": ["Our DFT code, HSE06 single point with band energies (14 atoms, 3×3×3 k-mesh, bands at 7 k-points): 93 s on 16 vCPUs (AMD EPYC).", "Our DFT code, r²SCAN single point with independent-particle optics, 2 runs (14 atoms, 72 k-points): 23 s (1 k-point for the optics, 47 empty bands) and 4.6 min (69 empty bands) on 4 vCPUs (AMD EPYC).", "Together these used 45 vCPU-minutes."]}}